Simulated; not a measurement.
{"formula": "HfFe4In", "space_group": "F-43m", "property": "magnetic ground state among collinear orders", "method": {"name": "r²SCAN", "program": "dft", "known_error": "On metals of V to Ni other than oxides and halides in our tests, it told rightly whether a magnet has a net moment or is an antiferromagnet in 82 of 96, made strong magnets' net moments 14% too large on average, and gave moments to 13 of 22 that have no magnetic order. Its competing phases and elements may have used any of our builds. Put on one zero, their energies agreed within 0.13 meV per atom in nine of ten, but about one magnetic run in fifty ended in another state."}, "notes": ["The moments are spins alone, and a site's is that within a sphere whose radius is about 0.4 of its atom's shortest bond.", "The values with spin–orbit coupling rest on a further run, with no atom moved and the spins started along c. All the others leave it out.", "Moments that are too large can reverse the polarisation's sign, as they do in iron.", "r²SCAN puts the magnetic metals Cr, Fe and Co too low in energy beside many of their compounds, so one that has been made can seem unstable, most of all where that element is among its competing phases.", "In our tests r²SCAN made most magnetic metals' net moments too large, a few by over half. A weak moment can be several times too large, and even a large one may not be real."], "caution": "Some of these results are doubtful; see the notes after them.", "structure": {"cell": {"a": 7.028}, "sites": [["Hf", "4a", 0, 0, 0], ["Fe", "16e", 0.6264, 0.6264, 0.6264], ["In", "4c", 0.25, 0.25, 0.25]], "relaxed_in": "r²SCAN", "starting_structure": "a calculated one from the Alexandria database"}, "values": {"magnetic_order": "ferrimagnetic", "kind_of_order_is_decided_in_this_method": true, "net_moment_μB_per_formula_unit": 8.74, "magnetisation_T": 1.17, "site_moments_μB": {"Hf": -0.56, "Fe": 2.56, "In": -0.09}, "spin_polarisation_at_fermi_level_percent": -61, "with_spin_orbit": {"sizes_of_spin_moments_μB": {"Hf": 0.57, "Fe": 2.5}, "net_spin_moment_μB_per_formula_unit": 8.46}, "without_it_on_the_same_k_points": {"sizes_of_spin_moments_μB": {"Hf": 0.58, "Fe": 2.5}, "net_spin_moment_μB_per_formula_unit": 8.43}, "list_of_orders": [{"order": "parallel spins on Fe with Hf opposed", "energy_meV_per_magnetic_atom": 0}, {"order": "spins opposed in none of the Fe–Fe pairs at 2.46 Å and half at 2.51 Å", "energy_meV_per_magnetic_atom": 70}, {"order": "spins opposed in none of the Fe–Fe pairs at 2.46 Å and 2/3 at 2.51 Å", "energy_meV_per_magnetic_atom": 103}, {"order": "spins opposed in half of the Fe–Fe pairs at 2.46 Å and none at 2.51 Å", "energy_meV_per_magnetic_atom": 121}]}, "ground_state": {"method": "r²SCAN", "program": "dft", "energy_above_hull_meV_per_atom": 32}, "notes_on_the_results": {"notes": ["By their coarse meshes of k-points, the list's energies can be several meV off.", "The polarisation is averaged over about 0.1 eV, and is negative since it favours the minority spin.", "This is the lowest state found from nine collinear starts. The list's distances and energies, per Fe, are from rougher runs with fewer k-points, on the structure relaxed from parallel spins. With the two compared states relaxed and with the full k-points, the best other state whose large spins aren't parallel lies 61 meV per Fe higher. The list leaves out further states, from +207 up."]}}